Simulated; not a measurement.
{"formula": "La3Ga5HfO14", "space_group": "P321", "property": "relaxed structure and formation energy", "method": {"name": "r²SCAN", "program": "dft", "known_error": "On oxides and halides in our tests, it missed measured formation enthalpies by 0.07 eV per atom and volumes by 1% on average. Its competing phases and elements may have used any of our builds. Put on one zero, their energies agreed within 0.13 meV per atom in nine of ten, but about one magnetic run in fifty ended in another state."}, "notes": ["A learned potential took the relaxation's first steps, and DFT finished it. No distortion of lower symmetry was looked for, except any that an order of spins or orbitals brings, so the crystal may be unstable against one.", "The values with spin–orbit coupling rest on a further run, with no atom moved. All the others leave it out.", "The hull is built from a list of measured and predicted phases of these elements, in the same method. Most of those were relaxed by a learned potential and then loosely by DFT, which in a few left the potential's cell as it was.", "In our tests the cohesive energies of 22 transition metals missed by 0.4 eV per atom on average, and a compound carries its elements' errors in proportion.", "A label such as Ga1 counts that element's sites, in the structure's order.", "Our list of phases has no other structure of this formula, so none was compared.", "The relaxed crystal is itself among the listed phases, one from the Materials Project.", "The gap in r²SCAN is typically 20 to 30% too narrow, by our tests."], "values": {"formation_energy_eV_per_atom": -2.889, "energy_above_hull_meV_per_atom": 2, "cohesive_energy_eV_per_atom": 6.02, "band_gap_eV": 4.52, "gap_is_direct": false, "least_direct_gap_eV": 4.55, "density_g_per_cm3": 6.3, "volume_Å3_per_atom": 13.38, "magnetic_order": "none", "formation_energy_with_spin_orbit_eV_per_atom": -2.889, "band_gap_with_spin_orbit_eV": 4.51, "least_direct_gap_with_spin_orbit_eV": 4.55, "dimensions_of_bonding": 3, "is_polar": false, "nearest_neighbours_Å": {"Ga–O": 1.8, "Hf–O": 2.08, "La–O": 2.43}, "neighbours": {"La": "8 O at 2.43 to 2.92 Å", "Ga1 and Ga2": "4 O at 1.80 to 1.86 Å [GaO₄ tetrahedron, angles 100 to 132°]", "Hf": "6 O at 2.08 Å [HfO₆ octahedron, angles 84 to 103°]", "O1": "1 Ga at 1.80 Å and 3 La at 2.64 Å", "O2": "1 Ga at 1.85 Å, 1 Hf at 2.08 Å (Ga–O–Hf 114°) and 1 La at 2.43 Å", "O3": "2 Ga at 1.85 and 1.86 Å (118° apart) and 2 La at 2.45 and 2.92 Å"}, "shortest_distances_of_other_pairs_Å": {"Ga–Ga": 3.19, "Ga–Hf": 3.29, "La–Ga": 3.46, "La–Hf": 3.54}, "lowest_mixture_of_other_formulas": [{"formula": "La3Ga5O12", "space_group": "Ia-3d", "share_of_atoms": 0.58, "formation_energy_eV_per_atom": -2.747, "structure_is_from": "the Materials Project"}, {"formula": "La2Hf2O7", "space_group": "Fd-3m", "share_of_atoms": 0.239, "formation_energy_eV_per_atom": -3.848, "structure_is_from": "the Materials Project"}, {"formula": "Ga2O3", "space_group": "C2/m", "share_of_atoms": 0.181, "formation_energy_eV_per_atom": -2.087, "structure_is_from": "the Materials Project"}], "energy_above_that_mixture_meV_per_atom": 2}, "structure": {"cell": {"a": 8.297, "c": 5.16}, "sites": [["La", "3e", 0.4264, 0, 0], ["Ga", "2d", "1/3", "2/3", 0.469], ["Ga", "3f", 0.7536, 0, 0.5], ["Hf", "1a", 0, 0, 0], ["O", "2d", "1/3", "2/3", 0.8185], ["O", "6g", 0.0829, 0.2281, 0.7568], ["O", "6g", 0.1469, 0.6879, 0.3034]], "relaxed_in": "r²SCAN", "before_relaxation": {"source": "a calculated one from the Materials Project", "space_group": "P321", "cell": {"a": 8.353, "c": 5.204}, "sites": [["La", "3e", 0.426, 0, 0], ["Ga", "2d", "1/3", "2/3", 0.4703], ["Ga", "3f", 0.7559, 0, 0.5], ["Hf", "1a", 0, 0, 0], ["O", "2d", "1/3", "2/3", 0.8198], ["O", "6g", 0.0794, 0.2268, 0.7575], ["O", "6g", 0.1465, 0.6889, 0.3016]]}}, "notes_on_the_results": {"notes": ["Through its 8 O, La shares edges with 4 La, 2 Ga and 1 Hf, and corners with 8 Ga. Through its 4 O, Ga1 shares edges with 3 La, and corners with 3 La and 3 Ga (Ga–O–Ga 118°). Through its 4 O, Ga2 shares corners with 6 La, 2 Ga (Ga–O–Ga 118°) and 2 Hf. Through its 6 O, Hf shares edges with 3 La, and corners with 6 Ga.", "The formation energy is relative to double hcp La, α-Ga, hcp Hf and O₂ molecules.", "No moments survive from a start with parallel spins.", "The band gap is indirect, from a point near k = (0, 0, 0.44) to Γ. The least direct gap lies at Γ. Here k is in the reciprocal axes of the conventional cell."]}, "run_times": {"relaxation_and_ground_state": ["The learned potential PET-MAD, first guess at the structure, which DFT may not use (23 atoms): 18 s on 4 vCPUs (AMD EPYC).", "r²SCAN single point, 3 runs (23 atoms): from 18 s (36 k-points) to 38 s (175 k-points) on 4 vCPUs (AMD EPYC), summing to 90 s.", "r²SCAN relaxation (23 atoms, 36 k-points, 5 steps): 13 s on 16 vCPUs (AMD EPYC).", "r²SCAN single point with band energies (23 atoms, 36 k-points, bands at 58 k-points): 32 s on 16 vCPUs (AMD EPYC).", "r²SCAN single point with band energies, 2 runs (23 atoms, 36 k-points): 23 s (bands at 9 k-points) and 34 s (bands at 23 k-points) on 4 vCPUs (AMD EPYC).", "r²SCAN+SOC single point with band energies (23 atoms, 36 k-points, bands at 9 k-points): 25 s on 16 vCPUs (AMD EPYC).", "Together these used 30 vCPU-minutes."]}}